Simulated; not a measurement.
{"formula": "Mg2Cu9In", "space_group": "R-3m", "property": "electric field gradients and quadrupole couplings", "method": {"name": "r²SCAN", "program": "dft", "known_error": "In our tests on 74 crystals, 83 quadrupole couplings of various elements lay typically 10% from the measured ones, and within 25% four times in five, though small ones can be far off."}, "notes": ["The gradients are for atoms at rest. Vzz is the tensor's principal value of largest size. A coupling is the size of eQVzz/h, for the isotope's tabulated quadrupole moment Q (Stone, IAEA, INDC(NDS)-0833, 2021). A site's number counts its element's sites in the structure's order.", "Spin–orbit coupling is left out, which can move the gradients at and beside In. In our tests it moved some heavy elements' by next to nothing, and Bi's in Bi₂Se₃ by over half."], "caution": "Some of these results are doubtful; see the notes after them.", "structure": {"cell": {"a": 4.89, "c": 24.118}, "sites": [["Mg", "6c", 0, 0, 0.3565], ["Cu", "3a", 0, 0, 0], ["Cu", "6c", 0, 0, 0.1667], ["Cu", "18h", 0.1652, 0.8348, 0.7485], ["In", "3b", 0, 0, 0.5]], "relaxed_in": "r²SCAN", "starting_structure": "a calculated one from the Alexandria database"}, "values": {"sites": {"Mg": {"Vzz_1e21_V_per_m2": 0.23, "asymmetry": 0.0, "isotope": "25Mg", "quadrupole_coupling_size_MHz": 1.1, "highest_NQR_line_MHz": 0.33}, "Cu1": {"Vzz_1e21_V_per_m2": -5.69, "asymmetry": 0.0, "Vzz_axis": "along c", "isotope": "63Cu", "quadrupole_coupling_size_MHz": 30.3, "highest_NQR_line_MHz": 15.1}, "Cu2": {"Vzz_1e21_V_per_m2": -4.08, "asymmetry": 0.0, "Vzz_axis": "along c", "isotope": "63Cu", "quadrupole_coupling_size_MHz": 21.7, "highest_NQR_line_MHz": 10.8}, "Cu3": {"Vzz_1e21_V_per_m2": -6.07, "asymmetry": 0.44, "Vzz_axis": "at 32° to its shortest bond (to Cu)", "isotope": "63Cu", "quadrupole_coupling_size_MHz": 32.3, "highest_NQR_line_MHz": 16.7}, "In": {"Vzz_1e21_V_per_m2": 9.47, "asymmetry": 0.0, "isotope": "115In", "quadrupole_coupling_size_MHz": 177, "highest_NQR_line_MHz": 29.5}}}, "ground_state": {"method": "r²SCAN", "program": "dft", "energy_above_hull_meV_per_atom": 61, "magnetic_order": "none"}, "notes_on_the_results": {"notes": ["By Löwdin's projections, Cu1's d orbitals hold 9.82 electrons, and dxy + dx²−y² − (dxz + dyz)/2 − dz² is +0.03, with z along the axis of Vzz; Cu2's d orbitals hold 9.79 electrons, and dxy + dx²−y² − (dxz + dyz)/2 − dz² is 0.00, with z along the axis of Vzz; Cu3's d orbitals hold 9.81 electrons, and dxy + dx²−y² − (dxz + dyz)/2 − dz² is +0.02, with z along the axis of Vzz. These counts move charge from anions to cations, so they compare only between sites with like neighbours, and to about 0.03 electron. A positive imbalance makes Vzz more positive, but uneven p orbitals, which aren't counted, often outweigh it.", "At Mg and In, a coarser mesh of k-points may change the gradient by up to a quarter, or by 0.04 × 10²¹ V/m² where it is small."]}, "run_times": {"this_property": ["r²SCAN single point with electric field gradients (12 atoms, 1,323 k-points): 18 s on 16 vCPUs (Intel Xeon).", "r²SCAN single point with electric field gradients (12 atoms, 500 k-points): 16 s on 4 vCPUs (AMD EPYC).", "r²SCAN single point (12 atoms, 500 k-points): 22 s on 4 vCPUs (AMD EPYC).", "Together these used 7.3 vCPU-minutes."]}}